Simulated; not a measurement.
{"title": "A matched pair for the selective deposition of Mo: MoCl₅, with Hhfac as the inhibitor, on Mo(110) and on Si₃N₄", "precursor": "MoCl₅ [molybdenum pentachloride]", "inhibitor": "Hhfac [hexafluoroacetylacetone (enol)]", "co-reactant": "H₂ [hydrogen]", "series": ["Selective deposition: MoCl₅ [molybdenum pentachloride], after each inhibitor, on two surfaces. The first is bare Mo(110), and the second is amorphous Si₃N₄ with 4.3 NH₂ and 4.3 NH per nm²"], "method": "Plane-wave PAW DFT, on periodic slabs. Learned potentials quenched any glass and proposed the poses and paths, and r²SCAN+rVV10 refined the lowest, so it gives the structures, bond lengths and charges. The other functionals' energies are single points on those structures, with hybrids only where the slab has a gap. A lower pose or path may exist, and only a few sorts of first reaction were searched. On a layer those were up to three sorts at what is left of the surface, and one attack on the inhibitor.", "known_errors": "Such calculations failed our test of whether they predict a measured selectivity. A kinetic rule, which we fixed beforehand, turned their energies into a call of growth on one surface, on the other, or with no selectivity. It was right for 22 of 50 published cases (44%), where always saying “no selectivity” is right for 25. Of the 25 selective cases it got 6 and had 3 backwards, and it called 9 of the other 25 selective. Where all the functionals agreed it was right for 19 of 38. On 24 further cases it got 11, as does that same guess. This tests the slabs, the energies and that rule together, and says nothing of any one energy's accuracy. The simpler comparisons of rates that are given here weren't tested themselves, and neither they nor the methods' agreement should be read as a forecast of whether or where a film grows. Each surface is one small, ideal patch, which is taken to stay as it is. A rate is that of the most reactive site that was found, however scarce, so a face with few such sites can seem as reactive as one with many. Steps, grain boundaries, dirt, later reactions, the precursor's decomposition in the gas and the growth of nuclei are left out, so a ratio of first steps' rates isn't a film's selectivity. This method's transition states missed our check against measurements: r²SCAN+rVV10 put 18 of 19, mostly of small molecules on silicon and metals, lower against the gas than experiments do, and was off by 0.38 eV on average (76% of their mean size, or 3.7 decades in a rate at 250 °C), and rev-vdW-DF2 by 0.30 eV (59%). A second check judged r²SCAN+rVV10's mean errors by pass marks that we fixed beforehand. Its measurements are mostly of small molecules, and its desorptions mostly of weakly bound ones, near 200 K. The 55 free-energy barriers to desorption from metals were 22% off, mostly too high, which passes, but is no better than guessing one value for all (rev-vdW-DF2 was 30% off, mostly too low, and misses). Without Au and Ag r²SCAN+rVV10's error is 32%, which would miss. The 31 on bare oxides and graphite were 18% off, which passes (rev-vdW-DF2 was 29% off, and misses). The 20 prefactors of desorption were 1.5 decades off, mostly too high, which only just passes, but is no better than guessing one value for all. The 16 free-energy barriers to a first reaction on metals were 26% off, mostly too low, which misses (rev-vdW-DF2 was 26% off, mostly too low, and misses). The 14 free-energy barriers to a layer's decomposition on metals were 51% off, mostly too high, which misses, and is no better than guessing one value for all (rev-vdW-DF2 was 50% off, and misses). The worst was four times too high, in a perfect layer that left its fragments no free site, and 3 more layers gave no value. The 10 chances that a precursor reacts at a collision were 4.2 decades off, too high in 8, which misses, and is no better than guessing one value for all (rev-vdW-DF2 was 4.0 decades off, too high in 8, and misses). About half of those references are our estimates from the dose that saturates a face, whereas the calculation is for its best site. The 12 chances that H₂ or CH₄ reacts at a collision with a metal were 1.6 decades off, too high in 12, which passes (rev-vdW-DF2 was 1.0 decades off, too high in 10, and passes). The 43 full layers' densities were 27% off, which misses. On metals the outcome was right for 42 of 43 molecules that react on heating, and 18 of 27 that leave whole, which misses. Another 5 of its slowest cases hadn't ended. No rate was checked for a precursor of Mo, Ru or Hf, on a native oxide, or for any precursor on a layer. The Si₃N₄ slab isn't in its lowest form. The values here count from the slab as it was prepared, unless they say otherwise.", "definitions": "Energies are electronic ones, in eV, with no zero-point term. A binding energy, a top and a reaction energy count from the surface and the molecule apart, and are negative where they lie lower. A reaction's top is its highest saddle, or what stands in for one, and its products may lie higher still. Its barrier is that top above the whole molecule's bound state, as it's given. No barrier was searched between that state and the gas or a path's start, so the desorption barrier is taken as the binding's size. A reaction's values are those of the site where its path was followed, and its product may lie lower at another. A table of the fastest reaction's rates takes each method's own fastest at each temperature. But on a layer each reaction's way in from the gas was followed too, and gives the top where it's the harder step. A layer's loss counts from the intact layer, with any co-reactant apart. It's that of one of the better-held molecules, so a weaker one may go sooner, and the last ones later. A method that has no value for it is given r²SCAN+rVV10's in the fates. Those and the uptakes are a freshly dosed layer's, before any co-reactant. A star marks what is bound to the surface, and ·H a molecule or ligand that has taken up a hydrogen.", "rates": {"about": "Rates are by transition-state theory, from each named method's energies on r²SCAN+rVV10's structures, with a value for each temperature. The spread is the range of the methods' logarithms. rev-vdW-DF2 and optB88-vdW are close kin, so their agreement shows little. Gases are ideal, with their translation, rigid rotation, symmetry number and spin. Calculated vibrations are r²SCAN+rVV10's harmonic ones, of the whole molecule and of the surface's light atoms that it engages. A small imaginary one counts as real, and any under 50 cm⁻¹ is raised to that. Vibrations from the clean face are r²SCAN+rVV10's harmonic ones for the same sort of state without the inhibitor, so they leave out any entropy that crowding takes. Estimated vibrations come from a rule of ours, which turns a gas's rigid motions into soft vibrations and is fitted to calculated ones, so their prefactors are only typical ones. On 919 calculated states, most of them outside that fit, it misses the free energy's thermal part by 12% on average (about 13-fold in a rate at 280 °C), and by far more with bulky ligands, so it's shifted to match a like calculated state where there is one. Every site is taken to cover 0.2 nm², to match the calculated one, to ignore its neighbours and to trap each molecule that strikes it while it's empty. Desorption follows from that by detailed balance. “At once” marks a constant over kT/h, about 10¹³ s⁻¹, where this theory fails and no spread is given. A reaction's rate is how fast an unreacted site is converted for good, if that were its only reaction. A product can fall back until its by-product leaves, or until a further step uses it up, which is assumed to take a second. Only the time that a site spends unreacted is counted, so a rate can exceed that step's. A reaction with no barrier, whose product lies below the bound molecule, is taken straight from the gas, with no wait as that molecule, so its rate is an upper limit. A layer's group that leaves as a molecule counts as lost only once it's in the gas. An H atom that splits off an arriving molecule on a metal is assumed not to return. The rate includes the wait for a molecule, so it can't exceed the collisions, and methods that all reach that limit may still differ on the barrier. Tunnelling, other conformers and a weakly bound molecule's free gliding are left out, so the spread isn't the whole error. These are single steps on an ideal face, and not rates of growth.", "celsius": [250, 400, 550], "pressures_Pa": {"inhibitor": 100, "co-reactant": 100}}, "surfaces": {"Mo(110)": {"is": "bare Mo(110)", "work_function_eV": {"r²SCAN+rVV10": 4.74}}, "Si₃N₄": {"is": "amorphous Si₃N₄ with 4.3 NH₂ and 4.3 NH per nm²", "note": "This is one patch of 1.2 nm² of one glass, whose sites differ from each other and from other patches'. Its top has tetrahedra that share an edge, which may be unusually reactive.", "slab's_band_edges_from_the_vacuum_eV": {"r²SCAN+rVV10": {"highest_filled": -4.53, "lowest_empty": -0.76}, "HSE06-D3(BJ)": {"highest_filled": -5.15, "lowest_empty": -0.75}}}}, "precursor_on_the_clean_surfaces": {"Mo(110)": {"cell": "1.12 nm², 64 atoms before the gas, 3×3 k-points and 510 eV", "doubts": ["Some of these results are doubtful; see the notes after them."], "whole_molecule": {"held_by": "4 bonds between its Mo and the face's Mo and 8 bonds between its Cl and the face's Mo", "shortest_distances_Å": {"its Mo to the face's Mo": 2.58, "its Cl to the face's Mo": 2.41}, "its_most_stretched_bond": "Mo–Cl, by 16%", "bader_charge_of_the_bound_molecule_e": -1.8, "binding_energy_eV": {"r²SCAN+rVV10": -6.78, "rev-vdW-DF2": -6.31, "optB88-vdW": -6.23, "spread": "0.55 eV (8%)"}, "vibrations": "calculated", "desorption": {"log10_prefactor_per_second_at_400_C": 17.4, "log10_rate_constant_per_second": {"r²SCAN+rVV10": [-46.6, -32.3, -23.3], "rev-vdW-DF2": [-42.0, -28.8, -20.4], "optB88-vdW": [-41.3, -28.2, -19.9], "spread": [5.3, 4.1, 3.4]}}}, "fastest_reaction_by_r²SCAN+rVV10_at_400_C": {"equation": "MoCl₅ → MoCl₄* + Cl*", "doubts": ["Some of these results are doubtful; see the notes after them."], "sort": "scission of its Mo–Cl bond", "bader_charge_of_the_gas's_atoms_at_its_end_e": -2.19, "reaction_energy_eV": {"r²SCAN+rVV10": -7.56, "rev-vdW-DF2": -6.98, "optB88-vdW": -6.85, "spread": "0.71 eV (9%)"}, "vibrations": "calculated", "notes_on_the_results": {"doubts": ["No barrier was found on the path to its product, so its rate is an upper limit."]}}, "notes_on_the_results": {"doubts": ["The search for poses also met a reacted state (MoCl₅ → MoCl₃* + Cl* + Cl*) at about -7.7 eV in r²SCAN+rVV10, below the bound molecule and every product on the surface that is given. No path to it is given, so the molecule may be held more firmly than these values and rates suggest."]}}, "Si₃N₄": {"cell": "1.16 nm², 105 atoms before the gas, 1×1 k-points and 510 eV", "doubts": ["Some of these results are doubtful; see the notes after them."], "whole_molecule": {"held_by": "1 bond between its Mo and the face's N and 2 hydrogen bonds between its Cl and the face's H", "shortest_distances_Å": {"its Mo to the face's N": 1.88, "its Cl to the face's H": 2.08}, "its_most_stretched_bond": "Mo–Cl, by 10%", "bader_charge_of_the_bound_molecule_e": -0.68, "binding_energy_eV": {"r²SCAN+rVV10": -2.49, "rev-vdW-DF2": -2.27, "optB88-vdW": -2.47, "HSE06-D3(BJ)": -2.83, "spread": "0.56 eV (22%)"}, "vibrations": "calculated", "desorption": {"log10_prefactor_per_second_at_400_C": 18.3, "log10_rate_constant_per_second": {"r²SCAN+rVV10": [-4.3, 0.8, 3.9], "rev-vdW-DF2": [-2.2, 2.4, 5.2], "optB88-vdW": [-4.1, 0.9, 4.1], "HSE06-D3(BJ)": [-7.5, -1.8, 1.9], "spread": [5.3, 4.2, 3.3]}}}, "fastest_reaction_by_r²SCAN+rVV10_at_400_C": {"equation": "N–H* + MoCl₅ → N–MoCl₄* + HCl", "sort": "exchange of its Cl with the face's N–H", "lengths_at_its_top_Å": {"N–H, parting": 3.25, "Mo–Cl, parting": 3.53, "Mo–N, forming": 1.92}, "vibrations": "calculated", "log10_prefactor_per_second_at_400_C": 12.4, "notes_on_the_results": {"doubts": ["At its path's end the HCl has given its proton to another atom, so its desorption energy includes its forming again."]}}, "other_reactions": [{"equation": "MoCl₅ → MoCl₅*, with new covalent bonds", "r²SCAN+rVV10": {"reaction_energy_eV": -1.59}, "notes_on_the_results": {"doubts": ["At 400 °C its product mostly falls back."]}}], "notes_on_the_results": {"doubts": ["One of the face's protons moved to, or well towards, another atom under the bound molecule. The binding includes that, and no barrier to it was searched for."]}}}, "inhibitor_on_the_clean_surfaces": {"Mo(110)": {"cell": "1.12 nm², 64 atoms before the gas, 3×3 k-points and 570 eV", "whole_molecule": {"held_by": "4 bonds between its C and the face's Mo and 3 bonds between its O and the face's Mo", "shortest_distances_Å": {"its C to the face's Mo": 2.16, "its O to the face's Mo": 2.1}, "its_most_stretched_bond": "O–C, by 14%", "bader_charge_of_the_bound_molecule_e": -1.72, "binding_energy_eV": {"r²SCAN+rVV10": -3.65, "rev-vdW-DF2": -3.14}, "vibrations": "calculated", "desorption": {"log10_prefactor_per_second_at_400_C": 19.1, "log10_rate_constant_per_second": {"r²SCAN+rVV10": [-15.4, -7.7, -2.8], "rev-vdW-DF2": [-10.5, -3.9, 0.3], "optB88-vdW": [-11.1, -4.3, -0.1], "spread": [4.9, 3.8, 3.1]}}}, "fastest_reaction_by_r²SCAN+rVV10_at_400_C": {"equation": "Hhfac → C₅HF₆O₂* + H*, by C–H scission", "doubts": ["Some of these results are doubtful; see the notes after them."], "sort": "scission of one of its C–H bonds", "lengths_at_its_top_Å": {"C–H, parting": 1.42}, "bader_charge_of_the_gas's_atoms_at_its_end_e": -2.4, "vibrations": "calculated", "log10_prefactor_per_second_at_400_C": 13.6, "notes_on_the_results": {"doubts": ["By r²SCAN+rVV10 at 400 °C its H could return within a second, so its rate holds only if that H is carried off.", "Its reaction energy is that of a lower form of the product, to which no way was calculated."]}}, "other_reactions": [{"equation": "Hhfac → hfac* + H*, by O–H scission", "doubts": ["Some of these results are doubtful; see the notes after them."], "notes_on_the_results": {"doubts": ["Another proposed path, which might be lower, came to nothing in DFT.", "Its reaction energy is that of a lower form of the product, to which no way was calculated."]}}]}, "Si₃N₄": {"cell": "1.16 nm², 105 atoms before the gas, 1×1 k-points and 570 eV", "whole_molecule": {"held_by": "1 hydrogen bond between its O and the face's H", "shortest_distances_Å": {"its O to the face's H": 2.14}, "bader_charge_of_the_bound_molecule_e": -0.13, "binding_energy_eV": {"r²SCAN+rVV10": -0.87, "rev-vdW-DF2": -0.73, "optB88-vdW": -0.96, "HSE06-D3(BJ)": -0.75, "ωB97M-V": -0.87, "spread": "0.23 eV (26%)"}, "vibrations": "calculated", "desorption": {"log10_prefactor_per_second_at_400_C": 17.8, "log10_rate_constant_per_second": {"r²SCAN+rVV10": [10.8, 12.4, "at once"], "rev-vdW-DF2": [12.1, "at once", "at once"], "optB88-vdW": [9.8, 11.7, 12.8], "HSE06-D3(BJ)": [11.9, "at once", "at once"], "ωB97M-V": [10.7, 12.3, "at once"], "spread": [2.3, null, null]}}}, "fastest_reaction_by_r²SCAN+rVV10_at_400_C": {"equation": "NH₂* + Hhfac → hfac* + NH₃", "doubts": ["Some of these results are doubtful; see the notes after them."], "sort": "condensation of its O–H with the face's N–H group", "lengths_at_its_top_Å": {"O–H, parting": 2.39, "H–N, forming": 1.02, "Si–O, forming": 1.72}, "reaction_energy_with_the_by_product_in_the_gas_eV": {"r²SCAN+rVV10": -0.66, "rev-vdW-DF2": -0.57, "optB88-vdW": -0.79, "HSE06-D3(BJ)": -0.64, "ωB97M-V": -0.79, "spread": "0.22 eV (33%)"}, "desorption_barrier_of_the_by_product_eV": {"r²SCAN+rVV10": 0.15, "rev-vdW-DF2": 0.1, "optB88-vdW": 0.13, "HSE06-D3(BJ)": 0.1, "ωB97M-V": 0.08, "spread": "0.07 eV (47%)"}, "vibrations": "calculated", "log10_prefactor_per_second_at_400_C": 12.8, "notes_on_the_results": {"doubts": ["Another proposed path, which might be lower, came to nothing in DFT.", "A path with a saddle 0.13 eV lower was passed over, for its poorer product or its other stages."]}}, "other_reactions": [{"equation": "Hhfac → C₅HO₂F₆* + H*", "notes_on_the_results": {"doubts": ["No barrier was found.", "At 400 °C its product mostly falls back."]}}, {"equation": "Hhfac → hfac* + H*, by O–H scission, opening one of the face's Si–N bonds", "notes_on_the_results": {"doubts": ["At 400 °C its product mostly falls back."]}}]}}, "inhibitor_layers": {"Mo(110)": {"form": "a layer of C₅HO₂F₆ from Hhfac, held by C–Mo, O–Mo and F–Mo bonds (Hhfac → C₅HO₂F₆* + ½ H₂)", "molecules_in_the_cell": 4, "molecules_per_nm2": 2.6, "height_Å": 4.6, "bonds_to_the_face": {"O–Mo": {"for_each_molecule": 4.0, "mean_Å": 2.14}, "C–Mo": {"mean_Å": 2.35}, "F–Mo": {"for_each_molecule": 0.5, "mean_Å": 2.43}}, "share_of_the_face_hidden_from_above": 0.97, "widest_opening_from_above_Å": 1.3, "widest_opening_with_one_missing_Å": 3.6, "energy_of_adding_the_first_eV": {"r²SCAN+rVV10": -4.28, "rev-vdW-DF2": -3.86, "optB88-vdW": -3.94, "spread": "0.42 eV (10%)"}, "loss_by_H₂": {"equation": "C₅HF₆O₂* + H₂ → Hhfac + H*", "doubts": ["Some of these results are doubtful; see the notes after them."], "note": "In r²SCAN+rVV10 its top is crossed far faster than this, and the rate is set by the escape of what leaves.", "reaction_energy_with_the_by_product_adsorbed_eV": {"r²SCAN+rVV10": -0.2, "rev-vdW-DF2": -0.03, "optB88-vdW": 0.05, "spread": "0.25 eV (125%)"}, "reaction_energy_with_the_by_product_in_the_gas_eV": {"r²SCAN+rVV10": 3.07, "rev-vdW-DF2": 2.56, "optB88-vdW": 2.83, "spread": "0.51 eV (17%)"}, "vibrations": "calculated", "log10_rate_per_molecule_per_second": {"r²SCAN+rVV10": [-23.0, -13.4, -8.5], "rev-vdW-DF2": [-16.1, -8.9, -5.4], "optB88-vdW": [-18.1, -10.9, -7.0], "spread": [6.9, 4.5, 3.1]}, "notes_on_the_results": {"doubts": ["Its path passes through a minimum at -1.37 eV in r²SCAN+rVV10, and its rate includes the wait there, with another state's vibrations standing in for that minimum's.", "The layer is crowded, in that its weakest molecule gains 1.4 eV less than a lone one in r²SCAN+rVV10. Any one molecule's loss can relieve that, so a fast loss may only thin the layer."]}}}, "Si₃N₄": {"form": "a layer of C₅HO₂F₆ from Hhfac, held by O–Si bonds, in place of some of the face's NH₂ (Hhfac + NH₂* → C₅HO₂F₆* + NH₃)", "molecules_in_the_cell": 2, "molecules_per_nm2": 1.7, "height_Å": 3.5, "bonds_to_the_face": {"O–Si": {"for_each_molecule": 1.0, "mean_Å": 1.7}}, "hydrogen_bonds": {"the face's N–H to its O": {"mean_Å": 2.23}}, "share_of_the_face_hidden_from_above": 0.69, "widest_opening_from_above_Å": 2.4, "widest_opening_with_one_missing_Å": 6.9, "face's_protons_left_in_the_cell": {"N–H": 11}, "energy_of_adding_the_first_eV": {"r²SCAN+rVV10": -0.68, "rev-vdW-DF2": -0.58, "optB88-vdW": -0.8, "HSE06-D3(BJ)": -0.65, "ωB97M-V": -0.82, "spread": "0.24 eV (35%)"}, "loss_by_heat": {"equation": "C₅HF₆O₂* + H* → Hhfac", "reaction_energy_with_the_by_product_in_the_gas_eV": {"r²SCAN+rVV10": 4.19, "rev-vdW-DF2": 3.77, "optB88-vdW": 4.16, "HSE06-D3(BJ)": 4.08, "ωB97M-V": 4.38, "spread": "0.61 eV (15%)"}, "vibrations": "calculated", "log10_rate_per_molecule_per_second": {"r²SCAN+rVV10": [-23.1, -15.0, -9.8], "rev-vdW-DF2": [-20.5, -13.0, -8.2], "optB88-vdW": [-21.4, -13.6, -8.7], "HSE06-D3(BJ)": [-23.4, -15.2], "ωB97M-V": [-24.4, -16.0, -10.6]}}, "loss_by_H₂": {"equation": "C₅HF₆O₂* + H₂ → Hhfac + H*", "reaction_energy_with_the_by_product_in_the_gas_eV": {"r²SCAN+rVV10": 1.24, "rev-vdW-DF2": 1.06, "optB88-vdW": 1.41, "HSE06-D3(BJ)": 1.07, "ωB97M-V": 1.39, "spread": "0.35 eV (28%)"}, "vibrations": "calculated", "log10_rate_per_molecule_per_second": {"r²SCAN+rVV10": [-16.3, -12.0, -9.3], "rev-vdW-DF2": [-15.8, -11.6, -9.0], "optB88-vdW": [-16.4, -12.1, -9.4], "HSE06-D3(BJ)": [-17.0, -12.6, -9.8], "ωB97M-V": [-19.2, -14.3, -11.2], "spread": [3.4, 2.7, 2.2]}}}}, "precursor_on_a_full_layer": {"Mo(110)": {"cell": "1.54 nm², with 144 atoms in the slab and its layer, 2×2 k-points and a cutoff of 570 eV", "not_searched": ["The products of an attack at the F that anchors the inhibitor, with a ligand going to the face's Mo didn't keep their bonds as DFT relaxed them."], "whole_molecule": {"held_by": "no bond or hydrogen bond, going by distances", "shortest_distances_Å": {"its Cl to an inhibitor's F": 3.13}, "height_of_its_Mo_above_the_undisturbed_layer's_highest_heavy_atom_Å": 1.9, "bader_charge_of_the_bound_molecule_e": -0.27, "binding_energy_eV": {"r²SCAN+rVV10": -0.62, "optB88-vdW": -0.62}, "vibrations": "estimated", "desorption": {"log10_rate_constant_per_second": {"r²SCAN+rVV10": [12.2, "at once", "at once"], "rev-vdW-DF2": ["at once", "at once", "at once"], "optB88-vdW": [12.2, "at once", "at once"]}}}}, "Si₃N₄": {"cell": "1.16 nm², with 127 atoms in the slab and its layer, 1×1 k-points and a cutoff of 570 eV", "not_searched": ["The clean face's reaction MoCl₅ → MoCl₅*, with new covalent bonds wasn't searched here."], "whole_molecule": {"held_by": "no bond or hydrogen bond, going by distances", "shortest_distances_Å": {"its Cl to the face's H": 2.66}, "height_of_its_Mo_above_the_undisturbed_layer's_highest_heavy_atom_Å": -0.4, "bader_charge_of_the_bound_molecule_e": -0.2, "binding_energy_eV": {"r²SCAN+rVV10": -0.66, "rev-vdW-DF2": -0.49, "optB88-vdW": -0.8, "HSE06-D3(BJ)": -0.51, "spread": "0.31 eV (47%)"}, "vibrations": "estimated", "desorption": {"log10_prefactor_per_second_at_400_C": 16.5, "log10_rate_constant_per_second": {"r²SCAN+rVV10": [11.6, 12.7, "at once"], "rev-vdW-DF2": ["at once", "at once", "at once"], "optB88-vdW": [10.2, 11.7, 12.5], "HSE06-D3(BJ)": [13.0, "at once", "at once"]}}}, "fastest_reaction_by_r²SCAN+rVV10_at_400_C": {"equation": "N–H* + MoCl₅ → N–MoCl₄* + HCl", "sort": "exchange of its Cl with the face's N–H", "lengths_at_its_top_Å": {"N–H, parting": 1.31, "Mo–Cl, parting": 3.8, "Mo–N, forming": 2.0}, "reaction_energy_with_the_by_product_in_the_gas_eV": {"r²SCAN+rVV10": 0.1, "rev-vdW-DF2": 0.31, "optB88-vdW": 0.06, "HSE06-D3(BJ)": -0.15, "spread": "0.46 eV (460%)"}, "desorption_barrier_of_the_by_product_eV": "The products lie under 0.1 eV higher apart than where the path ended, which may be a strained state.", "vibrations": "calculated and from the clean face and estimated", "log10_prefactor_per_second_at_400_C": 11.5}, "other_reactions": [{"equation": "[C₅HF₆O₂]* + MoCl₅ → Cl* + [C₅HF₆O₂]MoCl₄, where the inhibitor's group is in square brackets", "doubts": ["Its way in between the inhibitors wasn't followed all the way from the gas, and may have a higher point."], "r²SCAN+rVV10": {"reaction_energy_with_the_by_product_in_the_gas_eV": -0.13}}]}}, "precursor_on_a_layer_with_one_molecule_missing": {"Mo(110)": {"cell": "1.54 nm², with 130 atoms in the slab and its layer, 2×2 k-points and a cutoff of 570 eV", "not_searched": ["No further reaction was searched, since in the learned potential the precursor reacts freely with the face itself."], "whole_molecule": "No adsorbed state in which it stays whole is given.", "fastest_reaction_by_r²SCAN+rVV10_at_400_C": {"equation": "MoCl₅ → MoCl₄* + Cl*, where the product has changes beyond this equation (1 more Cl parted from the Mo)", "doubts": ["Some of these results are doubtful; see the notes after them."], "sort": "scission of its Mo–Cl bond", "reaction_energy_eV": {"r²SCAN+rVV10": -5.68, "rev-vdW-DF2": -4.99, "optB88-vdW": -4.86, "spread": "0.82 eV (14%)"}, "vibrations": "from the clean face", "notes_on_the_results": {"doubts": ["No barrier was found on the path to its product, so its rate is an upper limit.", "That nothing hinders its way from the gas is the learned potential's finding alone.", "Other bonds changed too, or an inhibitor was pushed up, and the energies include that."]}}, "other_reactions": [{"equation": "MoCl₅ → its products* (Mo–Cl parted)", "doubts": ["Some of these results are doubtful; see the notes after them."], "r²SCAN+rVV10": {"reaction_energy_eV": -3.47}, "notes_on_the_results": {"doubts": ["No barrier was found.", "That nothing hinders its way from the gas is the learned potential's finding alone."]}}], "notes_on_the_results": {"doubts": ["No sound bound state of the whole precursor was found, but a pose reacted as DFT relaxed it."]}}, "Si₃N₄": {"cell": "1.16 nm², with 116 atoms in the slab and its layer, 1×1 k-points and a cutoff of 570 eV", "not_searched": ["The clean face's reaction MoCl₅ → MoCl₅*, with new covalent bonds wasn't searched here."], "whole_molecule": {"held_by": "bonding of its Mo to the face's N and hydrogen bonding of its Cl to the face's H", "shortest_distances_Å": {"its Cl to the face's H": 2.37, "its Mo to the face's N": 2.27}, "height_of_its_Mo_above_the_undisturbed_layer's_highest_heavy_atom_Å": -1.2, "bader_charge_of_the_bound_molecule_e": -0.18, "binding_energy_eV": {"r²SCAN+rVV10": -1.26, "rev-vdW-DF2": -1.09, "optB88-vdW": -1.33, "HSE06-D3(BJ)": -1.46, "spread": "0.37 eV (29%)"}, "vibrations": "estimated", "desorption": {"log10_prefactor_per_second_at_400_C": 18.0, "log10_rate_constant_per_second": {"r²SCAN+rVV10": [5.9, 8.6, 10.3], "rev-vdW-DF2": [7.5, 9.9, 11.3], "optB88-vdW": [5.2, 8.0, 9.8], "HSE06-D3(BJ)": [3.9, 7.1, 9.0], "spread": [3.6, 2.8, 2.3]}}}, "fastest_reaction_by_r²SCAN+rVV10_at_400_C": {"equation": "N–H* + MoCl₅ → N–MoCl₄* + HCl", "sort": "exchange of its Cl with the face's N–H", "lengths_at_its_top_Å": {"Mo–Cl, parting": 3.31, "Mo–N, forming": 2.02}, "reaction_energy_with_the_by_product_in_the_gas_eV": {"r²SCAN+rVV10": -0.36, "rev-vdW-DF2": -0.31, "optB88-vdW": -0.5, "HSE06-D3(BJ)": -0.66, "spread": "0.35 eV (97%)"}, "desorption_barrier_of_the_by_product_eV": {"r²SCAN+rVV10": 0.25, "rev-vdW-DF2": 0.15, "optB88-vdW": 0.2, "HSE06-D3(BJ)": 0.17, "spread": "0.10 eV (40%)"}, "vibrations": "calculated and from the clean face and estimated", "log10_prefactor_per_second_at_400_C": 13.2}, "other_reactions": [{"equation": "[C₅HF₆O₂]* + MoCl₅ → Cl* + [C₅HF₆O₂]MoCl₄, where the inhibitor's group is in square brackets", "doubts": ["Its way in between the inhibitors wasn't followed all the way from the gas, and may have a higher point.", "Some of these results are doubtful; see the notes after them."], "r²SCAN+rVV10": {"reaction_energy_with_the_by_product_in_the_gas_eV": -0.23}, "notes_on_the_results": {"doubts": ["Other bonds changed too, or an inhibitor was pushed up, and the energies include that."]}}]}}, "comparison": {"about": "These are calculated steps on ideal slabs, and no forecast of whether or where a film grows, even where the methods agree. A rule that we built on such steps called 22 of 50 published cases of selective deposition rightly (44%), where always saying “no selectivity” gets 25. What follows comes from the same states as the rates above. The precursor's uptake is how often an empty site gains it for at least a second. Where the bound molecule stays that long, every collision is assumed to count, less any that a calculated saddle before that state turns back. Otherwise it's the collisions times the chance of its likeliest reaction that leaves its central atom there. It has a range where a product can fall back or carry that atom off, or where the whole molecule, if it ignored its neighbours, would fill most sites but leaves within a second, as the further step that uses that state up takes a second or no time. Where r²SCAN+rVV10 has a by-product leave within that second, its calculated exit is the further step, and gives no range. By our own criterion the inhibitor stays where a lone molecule takes the layer's form within 100 s at 100 Pa, and then can't return to the gas within a second. A form that loses an H to a metal, or an acidic one to a bare metallic nitride's N or a metal's adsorbed O (whose hop to the metal is assumed), stays instead unless it's over 0.2 eV uphill in free energy, with that H adsorbed or gone as H₂ at 0.1 Pa, and always where we lack the H's energy. The layer is then taken to be complete, unless heat removes one of its molecules, or takes one over the top of a scission on a metal (other than a β hydrogen's), within a second, which may only thin it, and the precursor then has no rate. Nor has it where a form that wouldn't last crosses such a top, or loses one of two fragments other than H, sooner than it returns to the gas. Otherwise, where no form stays the surface is taken to be clean, though a few molecules may still break there, and where only another form does, whose layer wasn't calculated, the precursor has no rate. A layer is full by our own cut-off on what a further molecule gains, and a missing molecule's site is as it was before the inhibitor came. Further bonds, cross-links and reactions of a molecule's leftover ligands are left out, and only a few sorts of loss were searched. A form that has given off a by-product is assumed not to return, though on a hydroxylated oxide it might, by taking a neighbouring OH's proton.", "the_inhibitor's_fate": {"Mo(110)": {"note": "These leave out its decomposition, which has no calculated rate.", "r²SCAN+rVV10": ["stays unless it decomposes", "stays unless it decomposes", "stays unless it decomposes"], "rev-vdW-DF2": ["stays unless it decomposes", "stays unless it decomposes", "stays unless it decomposes"], "optB88-vdW": ["stays unless it decomposes", "stays unless it decomposes", "stays unless it decomposes"]}, "Si₃N₄": {"r²SCAN+rVV10": ["stays", "stays", "stays"], "rev-vdW-DF2": ["stays", "stays", "stays"], "optB88-vdW": ["stays", "stays", "stays"], "HSE06-D3(BJ)": ["stays", "stays", "stays"], "ωB97M-V": ["stays", "stays", "stays"]}}, "log10_of_the_precursor's_uptake_on_Mo(110)_over_that_on_Si₃N₄": {"without the inhibitor": {"r²SCAN+rVV10": [0.0, 0.1, 0.5], "rev-vdW-DF2": [0.0, 0.5, "0.4 to 1.4"], "optB88-vdW": [0.0, 0.0]}}, "at_400_C": {"the inhibitor": "By r²SCAN+rVV10, on Mo(110) the inhibitor stays unless it decomposes, and on Si₃N₄ it stays. On Mo(110) no rate is given for the layer's loss by heat. On Si₃N₄ one more molecule would still lower the free energy, by about 0.1 eV, so a real layer may be denser, and may block better. The film's own surface is like Mo(110), so in this model further doses of the inhibitor would fare on the film as they do there.", "without the inhibitor": "By r²SCAN+rVV10, on Mo(110) the precursor binds by 6.8 eV and stays, and is assumed to be taken up at every collision, which is an upper limit, as any barrier on its way in is left out. On Si₃N₄ the precursor is taken up by reacting (N–H* + MoCl₅ → N–MoCl₄* + HCl), at about 10^4 s⁻¹. On Si₃N₄ that uptake is an empty site's, but most sites hold the whole molecule, and so react at about 10^2 s⁻¹. Its calculated uptake is within tenfold on the two by all 3 methods. It's over 1 s⁻¹ on both by all 3 methods."}}, "run_times": {"about": "Measured hours of all the calculations that this pair draws on, most of which other records share. A card is a GPU.", "programs": ["dft", "dft", "PET-MAD-S 1.6.0", "simple-dftd3 1.7"], "r²SCAN+rVV10": {"core_hours": 1896.17, "card_hours": 0.4}, "rev-vdW-DF2": {"core_hours": 154.39}, "optB88-vdW": {"core_hours": 146.34}, "HSE06-D3(BJ)": {"core_hours": 0.23, "card_hours": 0.31}, "ωB97M-V": {"core_hours": 0.41, "card_hours": 0.23}, "searches, and other runs": {"core_hours": 477.7, "card_hours": 0.21}}}